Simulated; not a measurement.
{"formula": "Zn2I3Br", "space_group": "Pmm2", "property": "band gap", "method": {"name": "HSE06, without phonons or spin–orbit coupling, but for the values that name the coupling", "program": "dft", "known_error": "In our tests on 31 oxides and halides of Zn, Cd, Ga, In, Ge, Sn or Sb, HSE06's gap was nearly always narrower than the measured one, by 0.55 eV on average."}, "notes": ["HSE06's band edges were sought on its k-mesh, at points where the ground state's bands lie at or near their edges, and where its own levels pointed to a narrower gap. So a place that symmetry doesn't fix is usually taken from those bands, and is only rough.", "The change that spin–orbit coupling makes to the gap is from HSE06 made self-consistent with it.", "Coordinates of k are in the reciprocal axes of the conventional cell."], "values": {"band_gap_eV": 3.3, "gap_type": "indirect, but nearly direct", "valence_top_at": "near k = (0, 0.26, 0)", "conduction_bottom_at": "Γ", "least_direct_gap_eV": 3.32, "least_direct_gap_at": "Γ", "band_gap_with_spin_orbit_eV": 3.04, "gap_type_with_spin_orbit": "direct, or nearly so", "least_direct_gap_with_spin_orbit_eV": 3.04}, "structure": {"cell": {"a": 4.05, "b": 4.123, "c": 12.13}, "sites": [["Zn", "1a", 0, 0, 0], ["Zn", "1d", 0.5, 0.5, 0.4823], ["I", "1b", 0, 0.5, 0.3473], ["I", "1b", 0, 0.5, 0.8684], ["I", "1c", 0.5, 0, 0.6154], ["Br", "1c", 0.5, 0, 0.1148]], "relaxed_in": "r²SCAN+rVV10", "starting_structure": "a calculated one from the Open Quantum Materials Database"}, "ground_state": {"method": "r²SCAN+rVV10", "program": "dft", "energy_above_hull_meV_per_atom": 11, "band_gap_eV": 2.67, "band_gap_with_spin_orbit_eV": 2.45, "magnetic_order": "none"}, "run_times": {"this_property": ["HSE06 single point with band energies, 2 runs (6 atoms): 8 s (18 k-points, bands at 1 k-point) and 16 s (50 k-points, bands at 7 k-points) on 16 vCPUs (Intel Xeon).", "HSE06+SOC single point with band energies (6 atoms, 18 k-points, bands at 1 k-point): 49 s on 16 vCPUs (Intel Xeon).", "Together these used 19 vCPU-minutes."]}}